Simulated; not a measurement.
{"formula": "Ba4SrF10", "space_group": "I4/m", "property": "electric field gradients and quadrupole couplings", "method": {"name": "r²SCAN", "program": "dft", "known_error": "In our tests on 74 crystals, 83 quadrupole couplings of various elements lay typically 10% from the measured ones, and within 25% four times in five, though small ones can be far off."}, "notes": ["The gradients are for atoms at rest. Vzz is the tensor's principal value of largest size. A coupling is the size of eQVzz/h, for the isotope's tabulated quadrupole moment Q (Stone, IAEA, INDC(NDS)-0833, 2021). A site's number counts its element's sites in the structure's order.", "The remaining notes are on the crystal's structure and ground state.", "The gap of a halide in r²SCAN is typically 25 to 35% too narrow, by our tests."], "caution": "Some of these results are doubtful; see the notes after them.", "structure": {"cell": {"a": 9.664, "c": 6.119}, "sites": [["Ba", "8h", 0.2024, 0.3991, 0], ["Sr", "2a", 0, 0, 0], ["F", "4d", 0, 0.5, 0.25], ["F", "16i", 0.0967, 0.1931, 0.2406]], "relaxed_in": "r²SCAN", "starting_structure": "a calculated one from the Alexandria database"}, "values": {"sites": {"Ba": {"Vzz_1e21_V_per_m2": 1.95, "asymmetry": 0.81, "Vzz_axis": "at right angles to c", "isotope": "137Ba", "quadrupole_coupling_size_MHz": 11.2, "highest_NQR_line_MHz": 6.16}, "Sr": {"Vzz_1e21_V_per_m2": 0.075, "asymmetry": 0.0, "isotope": "87Sr", "quadrupole_coupling_size_MHz": 0.552, "highest_NQR_line_MHz": 0.092}, "F1": {"Vzz_1e21_V_per_m2": -0.128, "asymmetry": 0.0}, "F2": {"Vzz_1e21_V_per_m2": 0.55, "asymmetry": 0.38}}}, "ground_state": {"method": "r²SCAN", "program": "dft", "energy_above_hull_meV_per_atom": 8, "magnetic_order": "none"}, "notes_on_the_results": {"notes": ["Where the asymmetry is near 1, Vzz's sign and axis say little."]}, "run_times": {"this_property": ["r²SCAN single point with electric field gradients (15 atoms, 160 k-points): 16 s on 4 vCPUs (AMD EPYC)."]}}